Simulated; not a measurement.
{"material": "amorphous SiO₂/largely crystalline HfO₂ with an oxide layer of 50% Nb and 50% Tb", "family": "dipole layers between amorphous silica and largely crystalline hafnia", "design": {"dopant": "Nb", "codopant": "Tb", "share": 50}, "added_cations_1e14_per_cm2": {"Nb": 3.63, "Tb": 3.63}, "method": "Learned potentials made this structure. NEP89 quenched the two films, and PET-MAD relaxed them, and then, with every mass set to 25 u, melted the middle of the stack at 5000 K, held it at 3200 K for 4.5 ps, cooled it to 1400 K in 9 ps and then to 100 K, and relaxed it. r²SCAN in our DFT code at 500 eV (PAW, Γ point, dipole correction) then relaxed it for up to 12 steps, towards 0.12 eV/Å. Atoms tagged 0 stayed where the potentials put them, and those tagged 2 moved as one body. The undoped stacks' and crystalline oxides' values were calculated beforehand in our DFT code, with the same PAW files. A threshold shift is the vacuum step of a blank, which is the same stack with a layer of HfO₂, less this stack's. The learned potential is poor for open 4f shells, so it melted Y in place of Tb, and only the DFT relaxation tells the two apart. There Tb is trivalent, with its 4f electrons held in the core, so their levels are left out of the gap.", "check_against_measurements": "This method missed its check: for six elements, differences between mean shifts were 0.32 V off, where 0.25 was allowed and predicting no change gives 0.44. That supports a large change's direction, and not its size. The other quantities are unchecked. No measured shift was compared for Nb. No measured shift was compared for Tb.", "limits": "There is no silicon channel, gate metal or fixed charge, and the layer was put at the interface by hand. The potentials have no explicit long-range electrostatics. PET-MAD's energies favour large dipoles more than r²SCAN's do, so it probably exaggerates differences between layers. The slab's free faces can set its gap. The melt's height is fixed by an assumed volume for each oxide, which the added thickness mostly repeats.", "note": "This is one small glass. Its step scatters from glass to glass by 0.6 to 1.2 V, depending on the layer, so only the mean of many is a prediction. A state's shares are as our DFT code divides it among the atoms, and another division would give other shares.", "caution": "Some of these results are doubtful; see the notes after them.", "zero_of_the_shifts": "The blank only adds HfO₂ to HfO₂, which should shift nothing, yet its vacuum step lies 0.26 ± 0.05 V from that of the stack with no layer, for an unknown cause. So the zero of these shifts is unsure by about that much, and those from the blank were mostly more negative than the measured ones. This layer's mean shift is negative from the blank and positive from the stack with no layer, so the calculation doesn't show which way it moves a threshold.", "threshold_shift_of_all_cells_V": {"mean": -0.138, "standard_error": 0.072, "cells": 128, "mean_from_the_stack_with_no_layer": 0.127}, "r2SCAN": {"vacuum_step_hafnia_less_silica_eV": -0.967, "slab_gap_eV": 3.573, "highest_filled_state_shares": {"Si": 0.0, "O": 0.95, "Hf": 0.05, "Nb": 0.0, "Tb": 0.0}, "lowest_empty_state_shares": {"Si": 0.01, "O": 0.32, "Hf": 0.04, "Nb": 0.63, "Tb": 0.01}, "threshold_shift_V": 0.005, "largest_force_left_eV_per_angstrom": 0.056, "dopants": {"Nb": {"effective_coordination_number": 4.27, "oxygen_bond_angstrom": 1.904, "share_of_its_oxygens_on_Si": 0.12, "share_of_its_oxygens_on_Hf": 0.5}, "Tb": {"effective_coordination_number": 5.08, "oxygen_bond_angstrom": 2.277, "share_of_its_oxygens_on_Si": 0.26, "share_of_its_oxygens_on_Hf": 0.53}}, "Si_O_Si_bridges": 44, "oxygens_on_one_Si": 8, "O_O_bonds": 0}, "structure_from_the_learned_potentials": {"cell_angstrom": [10.5, 10.5, 29.0], "elements": "Si O Si O O Si Si O Si O O O O Si O Si O O O O Si O Si O O Si Si Si O O O O Si O O Si O O O Si O O O Si O Si O O O O O O O Si Si O O O O O O O Si Si Si O Si O O Si O O Hf Hf Hf Hf Hf O O O Hf Hf O Hf Hf O O O O O O Hf O O O O O O Hf Hf O Hf O O O O O O Hf O O O Hf O Hf O Hf Hf O O O O O Hf O Hf O O O O O Hf Hf O Hf Hf O O O O O O O O Nb O O Tb Tb O Nb O O O Tb O O O O O Tb O O O O Nb Nb O", "tags": "111100101001000000000101111000010101001010100010101100110001111111110011222122222111221121121212111112121112121222121121221212121221122121112122111111111111111111111111", "positions_angstrom": [[7.242, 4.828, 8.882], [4.188, 4.712, 11.517], [1.639, 1.311, 13.301], [8.896, 9.517, 12.134], [0.617, 8.298, 5.504], [5.634, 7.336, 8.184], [5.794, 4.412, 11.449], [6.863, 6.361, 8.634], [8.83, 9.337, 10.546], [8.092, 10.269, 7.58], [0.619, 5.64, 5.639], [4.898, 7.994, 9.474], [3.835, 1.949, 5.013], [0.667, 4.243, 6.469], [4.625, 6.351, 7.358], [8.202, 0.136, 5.985], [4.425, 3.103, 7.255], [7.179, 9.641, 5.173], [0.771, 4.534, 8.068], [8.822, 2.155, 8.214], [4.677, 1.736, 8.093], [6.13, 4.152, 9.845], [8.435, 2.931, 6.847], [2.289, 8.585, 9.466], [6.529, 5.576, 12.254], [2.984, 5.777, 11.391], [3.03, 0.91, 10.546], [1.352, 7.004, 6.099], [7.817, 1.752, 5.862], [5.42, 7.312, 5.012], [9.778, 3.491, 6.147], [10.318, 9.396, 9.967], [3.579, 0.453, 5.656], [8.504, 8.913, 16.815], [2.006, 3.444, 6.037], [3.635, 8.492, 10.354], [9.753, 10.49, 5.505], [1.272, 7.04, 7.733], [3.442, 7.387, 11.568], [5.799, 8.831, 5.578], [3.808, 10.001, 10.976], [2.869, 7.014, 5.551], [2.4, 1.604, 11.883], [7.788, 0.97, 8.628], [6.238, 1.427, 8.417], [0.658, 9.84, 6.001], [8.536, 5.047, 9.859], [2.009, 0.063, 5.447], [0.055, 6.54, 9.838], [0.725, 9.852, 7.61], [7.987, 0.147, 10.019], [8.293, 1.555, 12.691], [3.978, 0.544, 7.234], [3.627, 3.347, 5.859], [9.141, 6.391, 10.576], [1.741, 0.598, 9.63], [5.976, 8.555, 7.171], [4.214, 4.76, 5.26], [7.401, 4.099, 7.37], [1.986, 5.425, 12.637], [8.323, 7.8, 10.337], [3.992, 1.802, 9.593], [7.128, 2.484, 13.34], [1.154, 5.904, 8.887], [9.066, 0.221, 13.18], [3.93, 5.967, 14.473], [1.14, 9.692, 9.139], [9.539, 6.206, 12.14], [4.566, 9.791, 5.095], [4.319, 6.324, 5.755], [7.811, 3.645, 14.254], [2.42, 5.634, 9.866], [6.875, 4.491, 22.456], [9.462, 2.738, 23.555], [4.212, 9.74, 23.548], [2.675, 4.676, 18.331], [9.464, 9.737, 23.552], [8.315, 0.991, 23.98], [5.466, 6.239, 21.972], [2.744, 6.24, 22.167], [1.628, 4.491, 22.459], [5.356, 6.093, 19.818], [4.913, 10.186, 15.327], [0.291, 2.782, 19.912], [9.461, 6.236, 23.554], [5.506, 4.494, 23.931], [9.101, 6.66, 18.82], [1.544, 4.546, 20.248], [0.255, 7.993, 23.921], [2.605, 4.264, 16.341], [9.434, 1.738, 18.949], [1.628, 7.991, 22.451], [10.328, 0.964, 16.395], [8.314, 4.491, 23.983], [9.497, 4.374, 19.858], [0.255, 4.486, 23.929], [6.304, 1.697, 14.539], [1.49, 1.155, 20.299], [2.275, 8.01, 18.328], [2.438, 0.694, 18.601], [0.87, 8.028, 14.175], [6.877, 7.986, 22.453], [1.256, 6.13, 18.124], [2.741, 2.743, 22.171], [6.604, 0.952, 20.329], [8.94, 6.599, 14.791], [6.648, 6.255, 18.326], [0.217, 2.733, 21.973], [5.655, 2.703, 19.794], [7.996, 6.237, 22.161], [6.323, 8.025, 20.229], [5.462, 2.749, 21.972], [6.878, 0.991, 22.453], [2.741, 9.741, 22.16], [7.717, 8.113, 18.492], [5.504, 0.992, 23.92], [6.915, 9.681, 15.735], [5.385, 9.936, 19.712], [8.315, 7.984, 23.98], [8.918, 3.868, 16.892], [7.991, 2.742, 22.166], [3.065, 7.994, 23.978], [6.123, 9.36, 17.934], [4.212, 2.742, 23.557], [1.39, 7.764, 20.223], [1.626, 0.99, 22.453], [8.395, 10.164, 14.514], [3.065, 0.989, 23.979], [6.134, 2.976, 12.167], [0.214, 9.742, 21.967], [5.506, 7.991, 23.924], [8.059, 4.743, 18.51], [6.995, 2.988, 16.18], [3.064, 4.494, 23.988], [4.213, 6.241, 23.557], [0.201, 6.176, 19.891], [5.464, 9.736, 21.964], [0.788, 5.08, 14.849], [2.695, 1.018, 16.578], [6.71, 4.565, 20.344], [0.221, 6.236, 21.974], [3.888, 3.031, 14.238], [0.255, 0.986, 23.927], [7.988, 9.738, 22.171], [2.766, 4.554, 14.398], [4.298, 4.224, 19.452], [2.699, 8.327, 16.335], [1.115, 9.808, 15.623], [0.4, 3.139, 16.148], [7.609, 0.906, 16.932], [10.447, 6.47, 13.833], [3.469, 9.438, 19.155], [1.51, 2.856, 18.246], [1.075, 9.718, 17.969], [6.883, 5.865, 14.39], [1.35, 2.665, 14.148], [6.26, 4.739, 16.097], [5.045, 2.26, 16.725], [4.291, 1.28, 19.273], [8.763, 9.608, 19.259], [3.975, 8.216, 14.634], [3.737, 6.568, 18.71], [6.894, 3.103, 18.317], [6.136, 7.952, 14.983], [2.592, 0.251, 14.126], [9.133, 0.305, 17.811], [4.165, 1.445, 15.397], [0.188, 0.499, 13.33]]}, "structure_after_r2SCAN": {"cell_angstrom": [10.5, 10.5, 29.0], "elements": "Si O Si O O Si Si O Si O O O O Si O Si O O O O Si O Si O O Si Si Si O O O O Si O O Si O O O Si O O O Si O Si O O O O O O O Si Si O O O O O O O Si Si Si O Si O O Si O O Hf Hf Hf Hf Hf O O O Hf Hf O Hf Hf O O O O O O Hf O O O O O O Hf Hf O Hf O O O O O O Hf O O O Hf O Hf O Hf Hf O O O O O Hf O Hf O O O O O Hf Hf O Hf Hf O O O O O O O O Nb O O Tb Tb O Nb O O O Tb O O O O O Tb O O O O Nb Nb O", "tags": "111100101001000000000101111000010101001010100010101100110001111111110011222122222111221121121212111112121112121222121121221212121221122121112122111111111111111111111111", "positions_angstrom": [[7.236, 4.827, 8.867], [4.194, 4.749, 11.507], [1.703, 1.42, 13.208], [8.953, 9.528, 12.105], [0.617, 8.298, 5.504], [5.634, 7.336, 8.184], [5.798, 4.442, 11.39], [6.863, 6.361, 8.634], [8.854, 9.321, 10.522], [8.092, 10.269, 7.58], [0.619, 5.64, 5.639], [4.927, 8.02, 9.471], [3.835, 1.949, 5.013], [0.667, 4.243, 6.469], [4.625, 6.351, 7.358], [8.202, 0.136, 5.985], [4.425, 3.103, 7.255], [7.179, 9.641, 5.173], [0.771, 4.534, 8.068], [8.822, 2.155, 8.214], [4.677, 1.736, 8.093], [6.095, 4.154, 9.788], [8.435, 2.931, 6.847], [2.324, 8.606, 9.434], [6.563, 5.638, 12.107], [3.006, 5.826, 11.343], [3.045, 0.943, 10.51], [1.352, 7.004, 6.099], [7.817, 1.752, 5.862], [5.42, 7.312, 5.012], [9.778, 3.491, 6.147], [10.345, 9.365, 9.952], [3.579, 0.453, 5.656], [8.559, 9.063, 16.682], [2.006, 3.444, 6.037], [3.66, 8.53, 10.332], [9.753, 10.49, 5.505], [1.272, 7.04, 7.733], [3.476, 7.43, 11.546], [5.799, 8.831, 5.578], [3.826, 10.039, 10.951], [2.869, 7.014, 5.551], [2.457, 1.718, 11.8], [7.788, 0.97, 8.628], [6.238, 1.427, 8.417], [0.658, 9.84, 6.001], [8.532, 5.026, 9.838], [2.009, 0.063, 5.447], [0.067, 6.5, 9.862], [0.725, 9.852, 7.61], [8.004, 0.129, 10.003], [8.361, 1.605, 12.539], [3.978, 0.544, 7.234], [3.627, 3.347, 5.859], [9.132, 6.366, 10.571], [1.747, 0.605, 9.62], [5.976, 8.555, 7.171], [4.214, 4.76, 5.26], [7.401, 4.099, 7.37], [1.973, 5.491, 12.553], [8.335, 7.79, 10.321], [4.002, 1.838, 9.574], [7.215, 2.531, 13.227], [1.159, 5.903, 8.881], [9.15, 0.296, 13.07], [4.0, 6.092, 14.306], [1.157, 9.696, 9.129], [9.491, 6.187, 12.14], [4.566, 9.791, 5.095], [4.319, 6.324, 5.755], [7.909, 3.704, 14.111], [2.466, 5.676, 9.816], [6.925, 4.687, 22.278], [9.512, 2.934, 23.377], [4.262, 9.936, 23.37], [2.751, 4.864, 18.195], [9.514, 9.933, 23.374], [8.365, 1.187, 23.802], [5.516, 6.434, 21.794], [2.794, 6.436, 21.99], [1.678, 4.687, 22.281], [5.428, 6.278, 19.641], [4.952, 10.3, 15.225], [0.358, 2.964, 19.74], [9.511, 6.432, 23.376], [5.556, 4.689, 23.753], [9.168, 6.833, 18.654], [1.615, 4.735, 20.083], [0.306, 8.188, 23.743], [2.753, 4.406, 16.224], [9.526, 1.897, 18.786], [1.678, 8.187, 22.273], [10.407, 1.096, 16.25], [8.364, 4.687, 23.805], [9.572, 4.554, 19.675], [0.305, 4.682, 23.751], [6.41, 1.729, 14.427], [1.555, 1.34, 20.137], [2.346, 8.177, 18.16], [2.5, 0.849, 18.458], [0.95, 8.108, 13.994], [6.927, 8.181, 22.275], [1.322, 6.305, 17.95], [2.791, 2.938, 21.993], [6.666, 1.138, 20.149], [9.065, 6.7, 14.772], [6.705, 6.439, 18.147], [0.267, 2.929, 21.795], [5.717, 2.877, 19.616], [8.046, 6.432, 21.983], [6.395, 8.213, 20.065], [5.512, 2.944, 21.794], [6.928, 1.186, 22.275], [2.791, 9.937, 21.982], [7.792, 8.282, 18.353], [5.554, 1.188, 23.742], [6.971, 9.861, 15.604], [5.445, 10.122, 19.541], [8.365, 8.179, 23.802], [8.985, 4.026, 16.744], [8.041, 2.938, 21.988], [3.115, 8.19, 23.8], [6.193, 9.533, 17.771], [4.262, 2.938, 23.38], [1.451, 7.946, 20.048], [1.676, 1.186, 22.276], [8.538, 10.304, 14.449], [3.115, 1.185, 23.801], [6.171, 3.018, 12.1], [0.264, 9.938, 21.789], [5.556, 8.187, 23.746], [8.127, 4.929, 18.345], [7.085, 3.122, 16.04], [3.114, 4.69, 23.81], [4.263, 6.437, 23.379], [0.27, 6.357, 19.716], [5.514, 9.932, 21.787], [0.896, 5.188, 14.788], [2.744, 1.188, 16.447], [6.782, 4.755, 20.168], [0.271, 6.432, 21.796], [3.97, 3.125, 14.116], [0.305, 1.181, 23.749], [8.038, 9.934, 21.993], [2.863, 4.662, 14.296], [4.376, 4.41, 19.286], [2.766, 8.473, 16.169], [1.137, 9.893, 15.452], [0.473, 3.265, 16.051], [7.698, 1.062, 16.81], [10.529, 6.537, 13.752], [3.538, 9.608, 18.98], [1.589, 3.037, 18.096], [1.126, 9.865, 17.809], [7.008, 6.017, 14.231], [1.42, 2.772, 14.042], [6.341, 4.869, 15.915], [5.147, 2.371, 16.597], [4.344, 1.457, 19.113], [8.847, 9.759, 19.128], [4.044, 8.356, 14.435], [3.802, 6.742, 18.555], [6.97, 3.282, 18.157], [6.23, 8.123, 14.789], [2.651, 0.347, 14.012], [9.228, 0.441, 17.674], [4.229, 1.562, 15.295], [0.266, 0.596, 13.182]]}, "notes_on_the_results": {"known_limit": "Where our DFT code holds a lanthanide's 4f shell in the core, it uses pslibrary's PAW files with an added f projector. That projector was set by agreement with VASP, so a repeat in VASP isn't wholly independent. "}, "run_times": ["melt and quench of 2 cells with the learned potential PET-MAD, 64 runs (168 atoms): 2,110 to 5,756 s each on 4 vCPUs (AMD EPYC, Intel Xeon).", "r²SCAN relaxation in our DFT code, 128 runs (168 atoms): 141 to 1,227 s each on 16 vCPUs (AMD EPYC, Intel Xeon).", "HSE06 single point in our DFT code, 4 runs (168 atoms): 643 to 1,823 s each on 16 vCPUs (AMD EPYC, Intel Xeon)."]}